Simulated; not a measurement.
{"formula": "Pd3Au3Te8", "space_group": "R-3m", "property": "Mössbauer parameters", "of": {"nucleus": "197Au"}, "method": {"name": "r²SCAN+rVV10", "program": "dft", "known_error": "Those of linear gold(I) were 11 to 38% too small, and those of square-planar gold(III) up to 1.9 mm/s off, most of all where the measured one is near zero."}, "notes": ["Spin–orbit coupling is left out, which can move the gradients at and beside Au and Te. In our tests it moved some heavy elements' by next to nothing, and Bi's in Bi₂Se₃ by over half."], "values": {"sites": {"Au1": {"isomer_shift_mm_per_s": null, "quadrupole_splitting_mm_per_s": -0.7, "Vzz_1e21_V_per_m2": -6.6, "asymmetry": 0, "Vzz_axis": "along c"}, "Au2": {"isomer_shift_mm_per_s": null, "quadrupole_splitting_mm_per_s": -0.37, "Vzz_1e21_V_per_m2": -3.53, "asymmetry": 0, "Vzz_axis": "along c (towards a neighbouring Te)"}}}, "structure": {"cell": {"a": 8.063, "c": 19.85}, "sites": [["Pd", "9d", 0.5, 0, 0.5], ["Au", "3a", 0, 0, 0], ["Au", "6c", 0, 0, 0.3733], ["Te", "6c", 0, 0, 0.2375], ["Te", "18h", 0.1533, 0.8467, 0.0904]], "relaxed_in": "r²SCAN+rVV10", "starting_structure": "a calculated one from the Alexandria database"}, "ground_state": {"method": "r²SCAN+rVV10", "program": "dft", "energy_above_hull_meV_per_atom": 85, "magnetic_order": "none"}, "notes_on_the_results": {"notes": ["The parameters are for atoms at rest. Velocities are for the γ ray of 77.3 keV. The splitting has the sign of eQVzz, for the ground level's tabulated quadrupole moment Q of +547 mb (Stone, IAEA, INDC(NDS)-0833, 2021). A site's number counts its element's sites in the structure's order.", "At Au1 the isomer shift comes out as +1.34 mm/s.", "At Au2 the isomer shift comes out as +1.51 mm/s.", "By Löwdin's projections in the DFT code, Au1's d orbitals hold 9.55 electrons, and dxy + dx²−y² − (dxz + dyz)/2 − dz² is +0.02, with z along the axis of Vzz; Au2's d orbitals hold 9.70 electrons, and dxy + dx²−y² − (dxz + dyz)/2 − dz² is +0.01, with z along the axis of Vzz. These counts move charge from anions to cations, so they compare only between sites with like neighbours, and to about 0.03 electron. A positive imbalance makes Vzz more positive, but uneven p orbitals, which aren't counted, often outweigh it.", "The isomer shift is against a source in Pt, from the density at the nucleus by a straight line that is fitted to the measured shifts of 12 sites. It misses those by nearly a fifth of their range, so the shift isn't given as a value."]}, "run_times": {"this_property": ["r²SCAN+rVV10 single point with electric field gradients (14 atoms, 8×8×8 k-mesh): 3.4 min on 4 vCPUs (Intel Xeon).", "r²SCAN+rVV10 single point with electric field gradients on a coarser k-mesh as a check (14 atoms, 6×6×6 k-mesh): 34 s on 4 vCPUs (Intel Xeon).", "r²SCAN+rVV10 single point (14 atoms, 6×6×6 k-mesh): 27 s on 16 vCPUs (Intel Xeon).", "Together these used 23 vCPU-minutes."]}}